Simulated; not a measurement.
{"title": "Mn dissolved in Mo₃Al", "series": ["Guests in Mo₃Al, on the Al site", "Guests in Mo₃Al, on the Mo site", "Mn in intermetallic compounds, on a host atom's site"], "method": "Plane-wave PAW DFT in our DFT code, in a neutral periodic cell of the ideal crystal, of fixed size, at 0 K, with no zero-point energy or spin–orbit coupling. The learned potential PET-MAD-S 1.6 proposed starting structures, and gives none of the values. r²SCAN relaxed them with quicker settings: a 2×2×2 k-mesh, a smearing of 0.2 eV, coarser grids, larger cores for a host's late metals, and plane waves that fade out around 390 eV. r²SCAN's energies are single points at those structures, on a 5×5×5 mesh (interpolated from a coarser one) with that cutoff at 510 eV and a search for lower electronic and magnetic states, and are extrapolated from a smearing of 0.1 eV to none. PBEsol, RPBE and optB86b-vdW gave single points on the coarse mesh, with spin only where r²SCAN has moments and with those structures stretched to each one's own lattice, and take r²SCAN's correction for the mesh.", "definitions": "A solution energy is that of putting one guest atom in the crystal, and is positive where that costs energy. The guest comes from face-centred cubic Mn (not the measured α phase), begun antiferromagnetic, whose atoms' moments, in μB, are 3.7 in r²SCAN, 0.8 in PBEsol, 2.1 in RPBE and 1.3 in optB86b-vdW. A removed host atom goes to a reservoir at either of two limits. Each is where the host meets that pure element (body-centred cubic Mo; face-centred cubic Al) or, if that comes first, where the other element's vacancies cost nothing. Each method has its own limits, which are named as in r²SCAN. These are outer bounds, which ignore antisites, the host's other compounds and any that the guest would form. A relaxation volume is by how much the defect would swell a free crystal, from the cell's pressure. The strain energy is roughly what that swelling would take off the solution energy, and hasn't been taken off. A route's highest saddle includes the making of any vacancy, and so is its activation energy in equilibrium, along its easiest direction. Routes and sites that aren't listed aren't compared, and may be lower.", "known_errors": "These solution energies haven't been checked against measurements. In compounds, activation energies were on average 51% off the measured ones, and 9 of 10 were too high. That misses our mark for the values. In tests, a final mesh 1.6 times as dense moved 9 solution energies by 0.03 eV on average (0.9% of their size, and 0.06 eV at most). Cells of twice the size moved 15 solution energies by 0.05 eV on average (1.4% of their size, and 0.19 eV at most). VASP in our DFT code's place moved 9 solution energies by 0.01 eV on average (0.3% of their size, and 0.03 eV at most).", "doubts": ["Some of these results are doubtful; see the notes after them."], "host": {"name": "Mo₃Al", "structure": "Cr₃Si type (A15)", "space_group": "Pm-3n (223)", "r²SCAN lattice constants, Å": [4.947, 4.947, 4.947], "r²SCAN bulk modulus, GPa": 235, "supercell": "128 sites, at least 13.99 Å from their images", "formation energy, eV per atom": {"r²SCAN": -0.26, "PBEsol": -0.24, "RPBE": -0.23, "optB86b-vdW": -0.23}, "r²SCAN mean Bader charges, e": {"Mo": -0.39, "Al": 1.17}, "r²SCAN chemical potentials, in eV from the pure elements'": {"Mo-rich": {"Mo": 0.0, "Al": -1.03}, "Al-rich": {"Mo": -0.34, "Al": 0.0}}}, "sites": {"on the Mo site": {"solution energy, eV": {"against pure Mo": {"r²SCAN": 0.69, "PBEsol": 0.61, "RPBE": 0.56, "optB86b-vdW": 0.58}, "Mo-rich": {"r²SCAN": 0.69, "PBEsol": 0.61, "RPBE": 0.56, "optB86b-vdW": 0.58}, "Al-rich": {"r²SCAN": 0.35, "PBEsol": 0.29, "RPBE": 0.25, "optB86b-vdW": 0.28}}, "agreement": "r²SCAN, PBEsol, RPBE and optB86b-vdW put its value against pure Mo from 0.56 to 0.69 eV, a spread of 19% of r²SCAN's value.", "in r²SCAN": {"guest's nearest atoms' distances, Å": {"Mo": [2.48, 2.48, 3.03, 3.03, 3.03, 3.03, 3.03, 3.03, 3.03, 3.03], "Al": [2.73, 2.73, 2.73, 2.73]}, "guest's Bader charge, e": 0.04, "guest's Bader volume, Å³": 13.1, "guest's moment, μB": 2.82, "relaxation volume, Å³": -1.8, "guest's moment in the other methods, μB": {"PBEsol": 0.0, "RPBE": 1.74, "optB86b-vdW": 0.77}, "those distances in the perfect crystal, Å": {"Mo": [2.47, 2.47, 3.03, 3.03, 3.03, 3.03, 3.03, 3.03, 3.03, 3.03], "Al": [2.77, 2.77, 2.77, 2.77]}, "guest's distance from the site, Å": 0.0, "largest move of a host atom, Å": 0.03, "strain energy of the fixed cell, eV": 0.0, "atoms around the guest (x y z from it, Å)": "Mo -2.48 0.00 0.00; Mo 2.48 0.00 0.00; Al 1.22 2.45 0.00; Al 1.22 -2.45 0.00; Al -1.22 0.00 -2.45; Al -1.22 0.00 2.45; Mo -1.24 -2.47 1.24; Mo 1.25 -1.24 2.47; Mo -1.24 2.47 -1.24; Mo 1.24 1.24 -2.47; Mo -1.24 2.47 1.24; Mo 1.24 -1.24 -2.47; Mo 1.25 1.24 2.47; Mo -1.25 -2.47 -1.24"}}, "on the Al site": {"solution energy, eV": {"against pure Al": {"r²SCAN": 1.27, "PBEsol": 1.46, "RPBE": 1.26, "optB86b-vdW": 1.37}, "Mo-rich": {"r²SCAN": 0.24, "PBEsol": 0.51, "RPBE": 0.33, "optB86b-vdW": 0.46}, "Al-rich": {"r²SCAN": 1.27, "PBEsol": 1.46, "RPBE": 1.26, "optB86b-vdW": 1.37}}, "agreement": "r²SCAN, PBEsol, RPBE and optB86b-vdW put its value against pure Al from 1.26 to 1.46 eV, a spread of 16% of r²SCAN's value.", "in r²SCAN": {"guest's nearest atoms' distances, Å": {"Mo": [2.76, 2.76, 2.76, 2.76, 2.76, 2.76, 2.76, 2.76, 2.76, 2.76, 2.76, 2.76]}, "guest's Bader charge, e": 0.18, "guest's Bader volume, Å³": 11.9, "guest's moment, μB": 3.34, "relaxation volume, Å³": 0.2, "those distances in the perfect crystal, Å": {"Mo": [2.77, 2.77, 2.77, 2.77, 2.77, 2.77, 2.77, 2.77, 2.77, 2.77, 2.77, 2.77]}, "guest's distance from the site, Å": 0.0, "largest move of a host atom, Å": 0.01, "strain energy of the fixed cell, eV": 0.0, "atoms around the guest (x y z from it, Å)": "Mo 1.24 0.00 -2.47; Mo 2.47 -1.24 0.00; Mo 0.00 2.47 -1.24; Mo 0.00 -2.47 1.24; Mo -1.24 0.00 2.47; Mo -2.47 1.24 0.00; Mo 2.47 1.24 0.00; Mo 1.24 0.00 2.47; Mo 0.00 2.47 1.24; Mo 0.00 -2.47 -1.24; Mo -1.24 0.00 -2.47; Mo -2.47 -1.24 0.00"}}}, "compared": {"Mo-rich": {"lowest of these sites": {"r²SCAN": "Al site", "PBEsol": "Al site", "RPBE": "Al site", "optB86b-vdW": "Al site"}, "each route's highest saddle over the guest on its lowest site, eV": {"by Mo vacancies": {"r²SCAN": 6.78, "PBEsol": 6.43, "RPBE": 6.06, "optB86b-vdW": 6.17}}}, "Al-rich": {"lowest of these sites": {"r²SCAN": "Mo site", "PBEsol": "Mo site", "RPBE": "Mo site", "optB86b-vdW": "Mo site"}, "each route's highest saddle over the guest on its lowest site, eV": {"by Mo vacancies": {"r²SCAN": 5.98, "PBEsol": 6.01, "RPBE": 5.53, "optB86b-vdW": 5.75}}}}, "notes_on_the_results": {"doubts": ["The route by Mo vacancies has doubts, which its own record lists."]}, "run_times": ["r²SCAN relaxation of the perfect supercell, in our DFT code (128 atoms): 73 s on 16 vCPUs (AMD EPYC).", "r²SCAN single points at the full cutoff, on the fine mesh with a search for lower electronic states, and on the coarse mesh, in our DFT code, 3 runs (128 atoms): 35 to 47 s each on one H100.", "single points in PBEsol, RPBE, optB86b-vdW, in our DFT code, 3 runs (128 atoms): 13 to 43 s each on one H100.", "relaxations of a reference crystal or molecule in each functional, in our DFT code, 8 runs (1 to 8 atoms): 6 to 33 s each on 8 vCPUs (AMD EPYC, Intel Xeon).", "a search for single sites' forms with the learned potential PET-MAD-S 1.6, which only proposes structures, 2 runs (128 atoms): 65 to 72 s each on 4 vCPUs (Intel Xeon).", "r²SCAN relaxations of one site, in our DFT code, 2 runs (128 atoms): 349 to 572 s each on 8 vCPUs (AMD EPYC 9755)."]}